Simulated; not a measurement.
{"formula": "Mg14ZnBi", "space_group": "Amm2", "property": "Bader charges", "method": {"name": "r²SCAN, with Bader's analysis of the density", "program": "our DFT code", "known_error": "In our tests on over 100 crystals, our DFT code's and VASP's mean charges of an element differed by 0.01 e in the median, and by about 0.3 e at most, in perchlorates, where our DFT code's match a calculation with all the electrons."}, "notes": ["A Bader charge is not an oxidation state: in a salt it's usually smaller, and in an alloy it also counts how the atoms share the space.", "Our own script averages the atoms' charges, and gives any maximum of the density on a bond between two like atoms of a non-metal or metalloid to those atoms.", "Electrons between the atoms, as in an electride, count as an atom's unless the density has a maximum there.", "The values leave out spin–orbit coupling."], "caution": "Some of these results are doubtful; see the notes after them.", "structure": {"cell": {"a": 10.222, "b": 6.451, "c": 10.899}, "sites": [["Mg", "2a", 0, 0, 0], ["Mg", "2a", 0, 0, 0.4987], ["Mg", "4c", 0.2452, 0, 0.6713], ["Mg", "4c", 0.2545, 0, 0.1686], ["Mg", "4d", 0, 0.2485, 0.2511], ["Mg", "4e", 0.5, 0.2486, 0.749], ["Mg", "8f", 0.2547, 0.2418, 0.92], ["Zn", "2b", 0.5, 0, 0.0069], ["Bi", "2b", 0.5, 0, 0.501]], "relaxed_in": "r²SCAN", "starting_structure": "a calculated one from the Alexandria database"}, "values": {"mean_charges_e": {"Mg": null, "Zn": -1.71, "Bi": -2.3}, "mean_basin_volumes_Å3": {"Mg": 16.3, "Zn": 35.4, "Bi": 48.5}, "electrons_outside_the_atoms_per_formula_unit": null}, "ground_state": {"method": "r²SCAN", "program": "our DFT code", "energy_above_hull_meV_per_atom": 64, "magnetic_order": "none"}, "notes_on_the_results": {"notes": ["The density has maxima away from the nuclei, whose 4.73 electrons per formula unit belong to no atom.", "Some are so faint that a small change of the density could remove them. Mg has +0.62 e with them and about +0.29 without, so its charge is not settled.", "The basins leave out 13% of the cell, where the density is under 0.001 electrons per bohr³ or belongs to no atom.", "The remaining notes are on the crystal's structure and ground state.", "Another structure of this formula, one from the Materials Project in space group P-6m2, lies 9 meV per atom below the crystal."]}, "run_times": {"this_property": ["Our DFT code, r²SCAN single point with Bader charges (16 atoms, 576 k-points): 40 s on 16 vCPUs (AMD EPYC)."]}}